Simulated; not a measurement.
{"formula": "Mg6Ir5Cu", "space_group": "Cmmm", "property": "orbital make-up of the electronic states", "method": {"name": "r²SCAN, with Löwdin's projections of the states", "program": "our DFT code", "known_error": "In our tests on 61 crystals, our DFT code and VASP agreed within 0.05 eV on a centre and 1 point on a share nine times in ten, but another choice of orbitals often changes a share by 10 to 60% of itself, and typically moves a centre by 0.1 eV, or by 0.3 for an early metal's d and 0.7 for a metal's p."}, "notes": ["Our DFT code projects the states on free atoms' orbitals, made orthogonal by Löwdin's method, and our own script averages over energy, so counts and shares are approximate.", "A shell's centre is the mean energy of the middle 80% of its filled states, over all its element's atoms, and its marks are the means around their 10% and 90% points. Its count includes its share of the bonds, so a formally empty shell has one too.", "Energies are from the Fermi level, and states are counted down to −12 eV. A shell may have gaps between its marks, so its centre is a mean and needn't be a level. Weight in a distant band can pull a mark far out, and the centre too.", "Densities of states are of both spins, and are converged to about 5%, except beside narrow peaks and in dips. Those at the Fermi level are averaged over about 0.1 eV, so beside a steep edge they take in its tail.", "The rest of the states lies in shells that aren't named, such as most elements' outer s, or in no orbital, as between the atoms. Most metals' empty p shells aren't projected on, so their neighbours' counts and shares take in part of that weight.", "These states are calculated without spin–orbit coupling, which would split Ir 5d."], "values": {"filled_shells": {"Ir 5d": {"electrons_per_atom": 8.6, "centre_eV": -1.97, "lower_mark_eV": -3.8, "upper_mark_eV": -0.6}, "Cu 3d": {"electrons_per_atom": 9.8, "centre_eV": -2.84, "lower_mark_eV": -3.6, "upper_mark_eV": -2.0}}, "states_at_the_fermi_level_per_eV_per_atom": 0.47, "mean_states_per_eV_per_atom_in_ranges_from_the_fermi_level": {"−1.5 to 0 eV": 1.18, "−0.3 to 0 eV": 0.56, "0 to 0.3 eV": 0.37, "0 to 1.5 eV": 0.25}, "shares_at_the_fermi_level_percent": {"Ir 5d": 62, "Cu 3d": 2, "the rest": 36}, "states_at_the_fermi_level_per_eV_per_atom_of_its_element": {"Ir 5d": 0.71, "Cu 3d": 0.11}}, "structure": {"cell": {"a": 4.342, "b": 13.032, "c": 6.26}, "sites": [["Mg", "4k", 0, 0, 0.2494], ["Mg", "8n", 0, 0.3318, 0.2477], ["Ir", "2b", 0.5, 0, 0], ["Ir", "4i", 0, 0.164, 0], ["Ir", "4j", 0, 0.1648, 0.5], ["Cu", "2c", 0.5, 0, 0.5]], "relaxed_in": "r²SCAN", "starting_structure": "a calculated one from the Alexandria database"}, "ground_state": {"method": "r²SCAN", "program": "our DFT code", "energy_above_hull_meV_per_atom": 72, "magnetic_order": "none"}, "notes_on_the_results": {"notes": ["Within 1.5 eV of the Fermi level the density of states, per eV and atom and averaged over about 0.1 eV, is highest (1.61) at −1.20 eV. Within 1.5 eV of the Fermi level it is lowest (0.17) at +0.70 eV."]}, "run_times": {"this_property": ["Our DFT code, r²SCAN single point with density of states (12 atoms, 486 k-points, 2,816-point k-mesh for the density of states): 28 s on 16 vCPUs (AMD EPYC)."]}}